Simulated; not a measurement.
{"formula": "NiAu2Ga2", "space_group": "P2_1/m", "property": "electric field gradients and quadrupole couplings", "method": {"name": "r²SCAN", "program": "our DFT code", "known_error": "These runs use's own PAW data, which differ from the ground state's."}, "notes": ["The gradients are for atoms at rest. Vzz is the tensor's principal value of largest size. A coupling is the size of eQVzz/h, for the isotope's tabulated quadrupole moment Q (Stone, IAEA, INDC(NDS)-0833, 2021). A site's number counts its element's sites in the structure's order.", "Spin–orbit coupling is left out, which can move the gradients at and beside Au. In our tests it moved some heavy elements' by next to nothing, and Bi's in Bi₂Se₃ by over half."], "caution": "Some of these results are doubtful; see the notes after them.", "values": {"sites": {"Ni": {"Vzz_1e21_V_per_m2": 2.14, "asymmetry": 0.0, "isotope": "61Ni", "quadrupole_coupling_size_MHz": 8.39, "highest_NQR_line_MHz": 4.19}, "Au1": {"Vzz_1e21_V_per_m2": -12.4, "asymmetry": 0.07, "Vzz_axis": "towards a neighbouring Ni", "isotope": "197Au", "quadrupole_coupling_size_MHz": 164, "highest_NQR_line_MHz": 82.1}, "Au2": {"Vzz_1e21_V_per_m2": 9.45, "asymmetry": 0.55, "Vzz_axis": "at 49° to its shortest bond (to Ga)", "isotope": "197Au", "quadrupole_coupling_size_MHz": 125, "highest_NQR_line_MHz": 65.6}, "Ga1": {"Vzz_1e21_V_per_m2": 7.83, "asymmetry": 0.52, "isotope": "69Ga", "quadrupole_coupling_size_MHz": 32.4, "highest_NQR_line_MHz": 16.9}, "Ga2": {"Vzz_1e21_V_per_m2": 5.84, "asymmetry": 0.95, "isotope": "69Ga", "quadrupole_coupling_size_MHz": 24.2, "highest_NQR_line_MHz": 13.8}}}, "structure": {"cell": {"a": 5.861, "b": 3.896, "c": 7.488, "beta": 110.95}, "sites": [["Ni", "2e", 0.019, 0.25, 0.1128], ["Au", "2e", 0.3119, 0.25, 0.4899], ["Au", "2e", 0.3182, 0.25, 0.9096], ["Ga", "2e", 0.7207, 0.25, 0.7912], ["Ga", "2e", 0.8323, 0.25, 0.3446]], "relaxed_in": "r²SCAN", "starting_structure": "a calculated one from the Alexandria database"}, "ground_state": {"method": "r²SCAN", "program": "our DFT code", "energy_above_hull_meV_per_atom": 44, "magnetic_order": "none"}, "notes_on_the_results": {"notes": ["By Löwdin's projections in our DFT code, Au1's d orbitals hold 9.56 electrons, and dxy + dx²−y² − (dxz + dyz)/2 − dz² is +0.01, with z along the axis of Vzz; Au2's d orbitals hold 9.63 electrons, and dxy + dx²−y² − (dxz + dyz)/2 − dz² is −0.02, with z along the axis of Vzz. These counts move charge from anions to cations, so they compare only between sites with like neighbours, and to about 0.03 electron. A positive imbalance makes Vzz more positive, but uneven p orbitals, which aren't counted, often outweigh it.", "The gradient at Au1 and Au2 is less sure than the known error says. Those of linear gold(I) were 11 to 38% too small, and those of square-planar gold(III) up to 1.9 mm/s off, most of all where the measured one is near zero.", "The gradient at Ni is less sure than the known error says. In our repeats of gradients over 0.3 × 10²¹ V/m² that passed our other checks, our DFT code's and VASP's sizes differed by over a quarter at 17 of 48 sites of Ni, against 4% of the sites of most other elements.", "At Ni, Ga1 and Ga2, a coarser mesh of k-points may change the gradient by up to a quarter, or by 0.04 × 10²¹ V/m² where it is small.", "Where the asymmetry is near 1, Vzz's sign and axis say little."]}, "run_times": {"this_property": ["Our DFT code, r²SCAN single point with electric field gradients (10 atoms, 2,464 k-points): 41 s on 16 vCPUs (Intel Xeon).", "Our DFT code, r²SCAN single point with electric field gradients on a coarser k-mesh as a check (10 atoms, 1,188 k-points): 91 s on 4 vCPUs (Intel Xeon).", "Our DFT code, r²SCAN single point (10 atoms, 560 k-points): 24 s on 16 vCPUs (AMD EPYC).", "Together these used 23 vCPU-minutes."]}}